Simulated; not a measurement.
{"formula": "Mg2SbO2(AsO4)", "space_group": "Cmcm", "property": "spin–orbit splittings at the band edges", "method": {"name": "r²SCAN with spin–orbit coupling", "program": "dft", "known_error": "In our tests on 11 semiconductors with no atom heavier than tellurium, r²SCAN's split-off energies were typically 5% under the measured ones (in Carrier and Wei, arXiv:cond-mat/0403409), while its gaps are usually too narrow, and its spin splittings have had only one test against measurement (Sakano et al., arXiv:1205.3005)."}, "notes": ["The bands, and so the gap, were made self-consistent with spin–orbit coupling, with no atom moved.", "The crystal has an inversion, which with time reversal keeps every level twofold, so no band's spins are split.", "Coordinates of k are in the reciprocal axes of the conventional cell.", "The remaining notes are on the crystal's structure and ground state.", "The gap in r²SCAN is typically 20 to 30% too narrow, by our tests."], "values": {"r²SCAN_gap_without_the_coupling_eV": 3.64, "r²SCAN_gap_with_the_coupling_eV": 3.61, "valence_top_at": "near k = (0.42, 0, 0)", "conduction_bottom_at": "near k = (0.54, 0, 0)", "valence_spin_splitting_meV": 0, "valence_spin_splitting_coefficient_α_eV_Å": 0, "conduction_spin_splitting_meV": 0, "conduction_spin_splitting_coefficient_α_eV_Å": 0}, "structure": {"cell": {"a": 7.891, "b": 12.325, "c": 5.33}, "sites": [["Mg", "8g", 0.1937, 0.0949, 0.25], ["Sb", "4c", 0, 0.4168, 0.25], ["As", "4c", 0, 0.8005, 0.25], ["O", "8e", 0.3378, 0, 0], ["O", "8f", 0, 0.1158, 0.0033], ["O", "8g", 0.1758, 0.7269, 0.25]], "relaxed_in": "r²SCAN", "starting_structure": "a calculated one from the Open Quantum Materials Database"}, "ground_state": {"method": "r²SCAN", "program": "dft", "energy_above_hull_meV_per_atom": 35, "magnetic_order": "none"}, "notes_on_the_results": {"notes": ["Without the coupling, neither edge is a threefold level that lies clear of the other bands, so no split-off energy is given."]}, "run_times": {"this_property": ["r²SCAN+SOC single point with band energies (20 atoms, 48 k-points, with a search for the band edges over many further k-points): 27 s on 16 vCPUs (AMD EPYC)."]}}